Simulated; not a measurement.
{"formula": "CdIn2Te4", "space_group": "I-4", "property": "the gap in a hybrid that is tuned to an exact condition in this crystal", "method": {"name": "an optimally tuned hybrid, starting from the crystal as relaxed in r²SCAN+rVV10", "program": "Our DFT code; Quantum ESPRESSO 7.5 and the patched development version 8.0dev_s227 for the tuning; Wannier90 4.0.3", "run_in": "an optimally tuned hybrid with spin–orbit coupling", "in_general": "It is a PBE-based variant of Wing et al.'s hybrid (arXiv:2012.03278). Exact exchange has a share 1/ε∞ at long range. At short range it is tuned until removing an electron from a valence Wannier function costs its level's depth. Elements beyond Ni bring spin–orbit coupling. On 16 simple solids' measured cells, ours missed measured gaps by 0.13 eV on average, 0.4 at worst, allowing for omitted zero-point motion. Quantum ESPRESSO gives the energies, Wannier90 the function, pydefect the images' term and our DFT code the bands. Our own scripts find the share and the function's level and spread, and take spin–orbit coupling and off-mesh edges from a simpler hybrid.", "caveats": ["With r²SCAN's permittivity in place of a hybrid's, this version's gaps lay 0.1 eV under the published method's on average in 16 solids, and 0.3 eV under at most."]}, "notes": ["The crystal as relaxed in r²SCAN+rVV10 was calculated, with no atom moved, in a hybrid based on PBE whose share of exact exchange changes smoothly with the distance between electrons, from one value to another, and is half-way at 1.3 Å. That distance, set by a range parameter of 0.2 per bohr, is held fixed. Quantum ESPRESSO and Wannier90 tuned the share, and our DFT code gave the bands.", "The share at short range was tuned on a Wannier function of the topmost isolated valence bands (12 per formula unit), the one whose mean level was highest in a first trial. Its centre is at Te, and its spread is 3.57 Å²."], "structure": {"cell": {"a": 6.292, "c": 12.475}, "sites": [["Cd", "2a", 0, 0, 0], ["In", "2b", 0, 0, 0.5], ["In", "2c", 0, 0.5, 0.25], ["Te", "8g", 0.2236, 0.2721, 0.6376]], "relaxed_in": "r²SCAN+rVV10", "starting_structure": "a measured one from the Crystallography Open Database"}, "values": {"band_gap_by_the_optimally_tuned_hybrid_in_eV": 1.59, "excess_of_the_least_direct_gap_over_the_band_gap_by_the_optimally_tuned_hybrid_in_eV": 0, "tuned_share_of_exact_exchange_at_short_range_in_%": 30.2, "spread_of_the_Wannier_function_that_it's_tuned_on_in_Å²": 3.57}, "notes_on_the_results": {"notes": ["At long range the share is 11.8%, the inverse of the electronic permittivity, which by perturbation theory in r²SCAN is 8.45, the mean of the principal values 8.44, 8.44 and 8.48.", "In exact theory, taking an electron out of the highest filled level costs just that level's depth. A solid's bands are too spread out to show whether a hybrid obeys this, so it is asked of the function. In a cell of 35 atoms, with 0.23 eV added for the hole's periodic images, taking the electron out cost 0.07 eV more than the depth at a share of 25%, and within 0.01 eV of the depth at a share of 30%. A straight line through those gives the tuned share, 30.2%. An error of a tenth in the images' term would move that by 1.7 points.", "Band gap in the tuned hybrid, with spin–orbit coupling: 1.59 eV, direct, at Γ. Without the coupling the band gap is 1.91 eV. The change that the coupling makes was found on a coarser k-mesh."]}, "run_times": {"this_calculation": ["Our DFT code, r²SCAN DFPT permittivity and Born charges with their ground state (7 atoms, 5×5×5 k-mesh, 9×9×9 k-mesh for the density and further k-points of its own for the field's response): 2.1 min on 16 vCPUs (Intel Xeon).", "pydefect, image-charge correction: 1 s on 4 vCPUs (Intel Xeon).", "Our DFT code, PBE-based global hybrid single point with band energies, 2 runs (7 atoms): 53 s (32 k-points, bands at 3 k-points) and 69 s (75 k-points, bands at 5 k-points) on 16 vCPUs.", "Our DFT code, range-separated hybrid single point, 2 runs (7 atoms): 27 s (32 k-points) and 57 s (75 k-points) on 16 vCPUs (Intel Xeon).", "Our DFT code, r²SCAN+SOC single point with band energies (7 atoms, 32 k-points, with a search for the band edges over many further k-points): 24 s on 16 vCPUs (Intel Xeon).", "Our DFT code, PBE-based global hybrid+SOC single point (7 atoms, 32 k-points): 5.4 min on 16 vCPUs (Intel Xeon)."]}}